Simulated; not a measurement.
{"formula": "Ag2CdGeS4", "space_group": "Pmn2_1", "property": "barrier to an ion's migration", "of": {"ion": "Ag", "charge": 1, "mechanism": "interstitial", "path": "the easiest"}, "method": {"name": "r²SCAN in a supercell, on paths from nudged elastic bands in the learned potential PET-MAD", "program": "The DFT code, with UPET 0.3.1 and ASE 3.30 for the paths", "known_error": "For insulators' own interstitials we have compared only four barriers with measurements, and plain r²SCAN was 0.2 to 0.4 eV too low for F in three fluorites, and 0.06 for Ag in AgBr."}, "notes": ["The barrier is the least energy, above the lowest form of one isolated interstitial, at which the hops that were found join into an endless path. The energy to make the interstitial, its binding to other defects, and zero-point motion are left out.", "The supercell has 64 atoms and repeats every 12.5 Å, with the crystal's lattice held. The interstitial is made by adding Ag⁺, against a uniform background charge, so no polaron goes with it.", "The potential's own values, the hops' lengths and the size corrections come from structures that the learned potential PET-MAD relaxed and DFT didn't. The potential was trained on r²SCAN, and has no notion of charge.", "Each energy has its own size correction, for the strain between the defect and its periodic copies, which the potential finds in a cell of 256 atoms.", "Fixed settings of the search for hops, unless a run says otherwise: BFGS relaxes the defect's forms to 0.015 eV/Å or for 150 steps, whichever comes first. A band starts with 5 to 9 images between its ends, and has springs of 1 eV/Å² and the improved tangent. FIRE moves it to 0.3 eV/Å or for 25 steps, and then, with its top image climbing and looser limits for the others, to 0.04 eV/Å or for 80 steps. A band that passes a resting place is split there. A top image that hasn't settled is then moved on its own, by BFGS. A hop is given up if its ends relax to other places, if over 0.12 eV/Å is left on its top image, or if an atom jumps over 2.2 Å between images. In a larger cell BFGS relaxes each form and saddle to 0.01 eV/Å or for 110 steps, with a saddle kept from moving along its band. Any band still running 120 minutes into the search is stopped, and so is any relaxation at 180 minutes.", "Fixed settings of DFT's correction of a hop: it takes up to 10 quasi-Newton steps, which start from the potential's force constants and move no atom over 0.2 Å. They end once the next is predicted to change the energy by under 0.02 eV, or 0.06 after the last that is allowed, and that change is added. A saddle whose first forces reach 0.15 eV/Å (rms) is also tested by a step off it, if any step is left.", "The remaining notes are on the crystal's structure and ground state.", "r²SCAN puts Cu's and Ag's filled d levels too high, so such a compound's gap is typically 0.6 to 1.1 eV too narrow, and can close."], "caution": "Some of these results are doubtful; see the notes after them.", "structure": {"cell": {"a": 7.79, "b": 7.096, "c": 6.656}, "sites": [["Ag", "4b", 0.242, 0.1725, 0], ["Cd", "2a", 0, 0.3583, 0.4812], ["Ge", "2a", 0, 0.6734, 0.9847], ["S", "2a", 0, 0.3809, 0.8657], ["S", "2a", 0, 0.68, 0.319], ["S", "4b", 0.2317, 0.8308, 0.8778]], "relaxed_in": "r²SCAN", "starting_structure": "a calculated one from the Materials Project"}, "values": {"barrier_eV": 0.24, "path_crosses_the_crystal": "in the ac plane", "hops_calculated_in_DFT": [{"between": "form A and form A", "atoms_move_by_Å": [3.12, 2.69], "saddle_above_the_lowest_form_eV": 0.24}], "energy_above_the_lowest_form_eV": {"form A": 0.0, "form B": 0.14}, "neighbours_of_the_ion_that_moves_farthest": {"at_the_limiting_saddle": "3 S at 2.52 to 2.79 Å and 1 Cd at 3.00 Å", "nearest_other_atom_there": "Ag at 2.81 Å", "nearest_S_there_had_they_not_moved": "2.29 to 2.83 Å"}, "size_correction_in_the_barrier_eV": 0.01, "by_the_learned_potential_alone": {"barrier_eV": 0.22, "energies_along_the_limiting_hop_without_size_correction_eV": [0.0, 0.1, 0.21, 0.17, 0.13, 0.08, 0.0], "limiting_hop_bows_by_Å": 0.2}}, "ground_state": {"method": "r²SCAN", "program": "dft", "energy_above_hull_meV_per_atom": 0, "magnetic_order": "none"}, "notes_on_the_results": {"notes": ["As the potential relaxes it, without DFT, the interstitial can rest in several forms. Form A is at (0.00, 0.03, 0.66), with 5 S at 2.77 to 2.91 Å and 1 Cd at 2.91 Å. Form B, which is 0.12 eV higher, is a pair of Ag atoms 2.78 Å apart, in place of one on a site of Ag. Form C, which is 0.21 eV higher, is a pair of Ag atoms 2.71 Å apart, in place of one on a site of Ag. Form D, which is 0.25 eV higher, is at (0.00, 0.00, 0.23), with 3 S at 2.54 to 2.64 Å and 1 Ge at 3.02 Å.", "For the lowest interstitial and the other form, DFT's energy is that of a structure which the potential relaxed and DFT didn't, since DFT's forces on it were already small.", "On the potential's interstitial and saddle, r²SCAN found forces of 0.04 eV/Å (rms). Relaxing the saddle in r²SCAN moved atoms by up to 0.13 Å. That took 1 step for the saddle.", "Joining hops into one network in all three directions takes 0.34 eV, by a calculation that rests partly on structures which only the potential relaxed.", "In the supercell the potential has 0.21 eV for the saddle that limits its own easiest path, and on the same structures, with no atom moved, a second potential, PET-OMat, has 0.23 eV.", "The search follows a limited number of forms and hops, and can miss a lower path. Of 40 candidate hops, 20 were followed to a saddle, and 9 of those proved to be several hops in a row."]}, "run_times": {"this_property": ["The learned potential PET-MAD, relaxations and nudged elastic bands for an interstitial's hops (65 atoms, at least 20 paths, minima and saddles relaxed again with 257 atoms): 25 min on 16 vCPUs (AMD EPYC).", "The learned potential PET-MAD, finite-difference Hessian to precondition DFT's steps, 3 runs (65 atoms): 42 to 64 s each on 4 vCPUs (AMD EPYC), summing to 2.8 min.", "r²SCAN single point, 4 runs (65 atoms, 1 k-point, charged cell): 37 to 51 s each on 4 vCPUs (Intel Xeon), summing to 3.1 min.", "Together these used 7.2 vCPU-hours."]}}